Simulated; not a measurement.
{"formula": "Ge3SiO8", "space_group": "P3_221", "property": "Bader charges", "method": {"name": "r²SCAN, with Bader's analysis of the density", "program": "our DFT code", "known_error": "In our tests on over 100 crystals, our DFT code's and VASP's mean charges of an element differed by 0.01 e in the median, and by about 0.3 e at most, in perchlorates, where our DFT code's match a calculation with all the electrons."}, "notes": ["Sites are numbered by element in the order of the structure's list, and are given only where an element's atoms differ by 0.05 e or more.", "A Bader charge is not an oxidation state: in a salt it's usually smaller, and in an alloy it also counts how the atoms share the space.", "Our own script averages the atoms' charges, and gives any maximum of the density on a bond between two like atoms of a non-metal or metalloid to those atoms.", "The remaining notes are on the crystal's structure and ground state.", "The gap in r²SCAN is typically 20 to 30% too narrow, by our tests."], "values": {"mean_charges_e": {"Ge": 2.57, "Si": 3.34, "O": -1.38}, "charges_of_unlike_sites_e": {"O1": -1.49, "O2": -1.48, "O3": -1.28, "O4": -1.28}, "mean_basin_volumes_Å3": {"Ge": 7.6, "Si": 2.8, "O": 16.8}}, "structure": {"cell": {"a": 9.944, "c": 5.6}, "sites": [["Ge", "3a", 0.2703, 0, "2/3"], ["Ge", "6c", 0.2274, 0.73, 0.0142], ["Si", "3a", 0.7774, 0, "2/3"], ["O", "6c", 0.0523, 0.7101, 0.109], ["O", "6c", 0.0579, 0.1987, 0.0944], ["O", "6c", 0.1476, 0.4494, 0.4339], ["O", "6c", 0.1943, 0.5485, 0.9233]], "relaxed_in": "r²SCAN", "starting_structure": "an ordered model of a disordered alloy, made by putting other elements into a structure from the Materials Project or the Crystallography Open Database and relaxing it with the learned potential PET-OMat"}, "ground_state": {"method": "r²SCAN", "program": "our DFT code", "energy_above_hull_meV_per_atom": 51, "magnetic_order": "none"}, "run_times": {"this_property": ["Our DFT code, r²SCAN single point with Bader charges (36 atoms, 112 k-points): 23 s on 16 vCPUs (AMD EPYC)."]}}